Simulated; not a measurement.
{"material": "amorphous HfSiO₄", "defect": "As in place of O", "method": "These results are calculated by density functional theory, in the hybrid HSE06 unless a key names another functional. The film is modelled by 6 periodic cells, with no surface, which were chosen from 8 for a low energy, a wide gap and few dangling bonds. First the learned potential PET-MAD-S 1.6 quenched them from the melt at about 70 K/ps, with springs to keep hot anions from pairing. r²SCAN then aged each by keeping whichever of over 100 local disturbances lowered it, and r²SCAN+rVV10 relaxed it to zero stress. Plain r²SCAN then relaxed its atoms once more. Each site is a random O atom of a cell. The film only relaxes about the defect, and isn't melted or annealed with it, so an impurity that was there during growth may be bonded otherwise. Our plane-wave PAW DFT code relaxed each charge at fixed volume and spin, first in r²SCAN (500 eV) from distorted starts and from the neighbouring charges' structures, and then in HSE06 (450 eV) from the best of those, at Γ. Spin–orbit coupling and zero-point motion are left out. Charged cells have Kumagai and Oba's correction, and vertical levels that of Gake et al., both in our own code, with the film's dielectric constants from perturbation theory in r²SCAN, at Γ in one to three of its cells.", "known_error": "In our tests, mostly on vacancies, H and main-group guests in oxides and nitrides, a site's thermodynamic level in HSE06 moved by 0.05 eV in VASP at the same structures (root mean square), by 0.2 in a cell four times as large, and by 0.2 with 60% more starts, which moved a mean of six sites by 0.1. Most hardly moved, and a few by 1 eV or more. Those starts moved HSE06's vertical levels by 0.4 eV, and formation energies in both HSE06 and r²SCAN by 0.2, apart from two sites in Si₃N₄. Where we compared them, HSE06's gaps of such cells lay from about 1.5 eV under measured ones (SiO₂ and AlN) to about 1 over (Nb₂O₅), so whether a level near an edge is in a real film's gap isn't settled.", "check_against_measurements": "In HSE06, eleven vertical levels in amorphous oxides were 0.9 eV from measured absorption, photoemission and detrapping energies (root mean square), which misses our bar of 0.6, though an absorption also has the attraction that these leave out. The error in a change was 1.2 eV, against 2.1 for predicting none. HSE06's thermodynamic levels in two silicate glasses failed against redox potentials in melts: under 80% of pairs were in order, and changes were worse than predicting none. A melt compensates each charge and these cells don't, and the errors follow the defect's charge, by about 1 eV for each unit.", "definitions": "A level is the Fermi level at which two relaxed charges are equal in energy, whatever barrier lies between them. A vertical level keeps the atoms of its first charge, and has no attraction between electron and hole. Each method's edges are its own highest filled and lowest empty levels of the same cell with nothing added. They can be tail states, and they and the film's own traps can lie on the miscoordinated atoms that a fast quench leaves. U is the level at which a charge gains an electron less that at which it loses one. It is given only at sites where every carrier is on or beside the defect, so its mean needn't be the difference of the mean levels. A carrier counts as spread if under about half of it lies in a sphere of 15 atoms' volume. So small a cell can't hold a shallow, hydrogen-like state. A state with no unpaired electron is spin-restricted. Each method has its own state of each charge, which is the lowest that it found, except that one with a spread carrier has to be 0.7 eV lower to count, and one with a carrier trapped elsewhere 0.5 eV. Charges that weren't tried can be lower, as the film itself can trap further carriers. A bond is any contact within 0.45 Å of the covalent radii's sum that no third atom bridges at over 80°. Formation energies have the Fermi level at the method's own valence edge, and exchange atoms with black As and O₂ molecules. They leave out what the glass itself gained, where undoing the defect shows a gain. An atom's spin or share is that in its Voronoi cell.", "charges_tried": ["+1", "0", "−1"], "site": "3 of 6", "place_angstrom": [1.78, 7.71, 6.72], "bonds_of_the_O_that_was_there_in_r2scan": "Si at 1.62, Hf at 2.02, Hf at 2.30 Å", "the_host_cells_atoms_by_number_of_bonds_in_r2scan": {"Hf": {"5": 3, "6": 9, "7": 6}, "O": {"2": 35, "3": 35, "4": 2}, "Si": {"4": 18}}, "structure_before_relaxing_made_from_the_r2scan_host": {"lattice_angstrom": [[11.518, -0.113, 0.34], [-0.113, 11.461, 0.199], [0.34, 0.199, 11.289]], "positions_angstrom": {"Hf1": [7.66, 9.2, 2.18], "Hf2": [6.88, 6.23, 3.73], "Hf3": [9.66, 10.24, 7.6], "Hf4": [7.88, 3.55, 4.8], "Hf5": [10.28, 5.76, 9.98], "Hf6": [1.87, 8.16, 2.47], "Hf7": [10.61, 1.58, 5.61], "Hf8": [9.3, 8.92, 10.45], "Hf9": [7.27, 6.75, 11.38], "Hf10": [7.3, 0.22, 5.04], "Hf11": [2.53, 3.62, 5.85], "Hf12": [1.2, 1.51, 1.29], "Hf13": [2.42, 6.29, 8.42], "Hf14": [11.29, 7.45, 7.28], "Hf15": [5.84, 5.38, 6.86], "Hf16": [1.48, 0.86, 7.5], "Hf17": [9.59, 0.59, 2.69], "Hf18": [4.98, 1.98, 6.75], "O19": [6.54, 9.59, 6.0], "O20": [5.34, 0.03, 6.17], "O21": [5.98, 5.49, 8.83], "O22": [7.21, 1.67, 10.68], "O23": [5.86, 9.75, 2.57], "O24": [10.62, 7.07, 11.47], "O25": [10.53, 7.1, 2.91], "O26": [0.44, 6.56, 8.76], "O27": [6.72, 6.99, 5.91], "O28": [11.37, 9.42, 6.47], "O29": [9.76, 3.47, 5.84], "O30": [6.53, 2.09, 5.36], "O31": [7.47, 4.14, 2.76], "O32": [2.27, 10.68, 8.38], "O33": [4.5, 3.94, 6.6], "O34": [4.78, 9.69, 8.24], "O35": [9.92, 5.5, 7.9], "O36": [4.1, 11.14, 3.84], "O37": [10.92, 6.75, 5.5], "O38": [9.6, 9.0, 1.24], "O39": [0.94, 3.48, 1.36], "O40": [8.79, 10.44, 9.35], "O41": [4.07, 6.64, 6.83], "O42": [8.59, 7.06, 9.86], "O43": [3.47, 5.2, 9.66], "O44": [3.64, 10.18, 10.57], "O45": [4.86, 0.98, 9.79], "O46": [3.94, 9.11, 5.83], "O47": [4.98, 6.28, 3.23], "O48": [0.95, 9.36, 3.75], "O49": [2.9, 8.11, 9.14], "O50": [2.88, 7.24, 4.4], "O51": [5.47, 6.03, 11.29], "O52": [6.28, 4.71, 4.91], "O53": [9.72, 2.86, 8.24], "O54": [4.51, 0.02, 1.01], "O55": [0.67, 8.42, 0.95], "O56": [7.76, 8.18, 4.07], "O57": [0.88, 2.35, 5.79], "O58": [3.36, 9.27, 2.07], "O59": [7.47, 6.99, 1.95], "O60": [11.11, 0.34, 1.5], "O61": [3.01, 4.6, 4.2], "O62": [3.63, 1.87, 4.95], "O63": [3.06, 2.02, 7.4], "O64": [8.87, 5.54, 4.36], "O65": [5.37, 3.51, 10.48], "O66": [1.83, 4.95, 7.04], "O67": [8.08, 4.77, 0.2], "O68": [8.18, 10.69, 3.71], "O69": [2.5, 6.3, 2.16], "O70": [0.56, 1.94, 8.87], "O71": [9.82, 1.42, 10.4], "O72": [8.67, 0.18, 6.36], "O73": [10.49, 8.63, 8.75], "O74": [10.81, 3.91, 10.33], "O75": [2.63, 1.03, 11.13], "O76": [8.84, 8.62, 6.59], "O77": [10.95, 2.26, 3.45], "O78": [10.83, 11.32, 4.65], "O79": [7.52, 8.84, 11.43], "O80": [8.19, 11.25, 1.25], "O81": [11.07, 0.33, 7.19], "O82": [8.67, 1.66, 4.22], "O83": [1.79, 11.28, 5.4], "O84": [9.98, 4.26, 1.9], "O85": [8.54, 2.22, 1.32], "O86": [6.26, 2.34, 8.23], "O87": [11.47, 4.84, 3.86], "O88": [7.74, 4.32, 6.9], "O89": [2.12, 1.01, 2.9], "Si90": [3.19, 7.68, 5.93], "Si91": [7.57, 8.34, 5.68], "Si92": [10.4, 6.05, 4.17], "Si93": [11.27, 3.71, 2.73], "Si94": [9.3, 4.13, 7.3], "Si95": [10.69, 7.78, 1.45], "Si96": [8.47, 3.89, 1.51], "Si97": [5.95, 2.17, 9.79], "Si98": [3.33, 9.64, 9.08], "Si99": [4.42, 10.41, 2.42], "Si100": [5.05, 9.92, 6.68], "Si101": [5.02, 5.05, 10.07], "Si102": [3.41, 5.94, 3.43], "Si103": [0.46, 10.37, 4.87], "Si104": [4.0, 0.22, 10.91], "Si105": [8.57, 1.3, 11.39], "Si106": [2.99, 0.63, 4.18], "Si107": [10.66, 2.5, 9.55], "As108": [1.78, 7.71, 6.72]}}, "gap_in_hse06_ev": 6.04, "gap_in_r2scan_ev": 4.88, "levels": [{"charges": "+1/0", "above_valence_edge_in_hse06_ev": 4.11, "below_conduction_edge_in_hse06_ev": 1.93, "above_valence_edge_in_r2scan_ev": 3.19}, {"charges": "0/−1", "above_valence_edge_in_hse06_ev": 4.1, "below_conduction_edge_in_hse06_ev": 1.94, "above_valence_edge_in_r2scan_ev": 3.29}, {"charges": "+1/−1", "above_valence_edge_in_hse06_ev": 4.1, "below_conduction_edge_in_hse06_ev": 1.94, "above_valence_edge_in_r2scan_ev": 3.24}], "vertical_levels": [{"from_charge": "+1", "to_charge": "0", "above_valence_edge_in_hse06_ev": 5.81, "below_conduction_edge_in_hse06_ev": 0.23}, {"from_charge": "0", "to_charge": "+1", "above_valence_edge_in_hse06_ev": 2.14, "below_conduction_edge_in_hse06_ev": 3.89}, {"from_charge": "0", "to_charge": "−1", "above_valence_edge_in_hse06_ev": 5.37, "below_conduction_edge_in_hse06_ev": 0.67}, {"from_charge": "−1", "to_charge": "0", "above_valence_edge_in_hse06_ev": 2.86, "below_conduction_edge_in_hse06_ev": 3.18}], "u_by_charge_in_hse06_ev": {"0": -0.01}, "states_in_hse06": [{"charge": "+1", "unpaired_electrons": 0, "carriers": "on or beside the defect", "lowest_of_the_charges_tried_at_fermi_levels": "below 4.10 eV", "formation_energy_in_r2scan_ev": 4.55, "correction_included_in_hse06_ev": 0.31, "bonds_of_the_added_As": "O at 1.95, Si at 2.29, Hf at 2.73 Å", "new_bonds_between_anions": ["O49–As108 at 1.95 Å"], "unpaired_electrons_tried_in_either_method": [0, 2], "starts": {"HSE06": 1, "r²SCAN": 11}, "largest_force_ev_per_angstrom": 0.029, "relaxed_positions_of_atoms_that_moved_over_0.15_angstrom": {"Hf5": [10.25, 5.69, 10.2], "Hf8": [9.18, 9.12, 10.43], "Hf13": [2.28, 6.21, 8.34], "Hf14": [10.78, 7.33, 7.42], "O19": [6.89, 9.65, 6.21], "O20": [5.45, -0.02, 6.07], "O23": [5.89, 9.75, 2.73], "O24": [10.8, 6.76, 11.72], "O25": [10.58, 7.19, 3.03], "O28": [11.06, 9.42, 6.23], "O32": [2.46, 10.97, 8.47], "O35": [9.77, 5.48, 8.0], "O36": [3.95, 11.05, 3.85], "O37": [10.97, 6.64, 5.61], "O40": [8.54, 10.47, 9.21], "O42": [8.71, 7.16, 10.01], "O43": [3.46, 5.37, 9.65], "O44": [3.75, 10.05, 10.55], "O46": [4.52, 8.89, 5.64], "O49": [2.64, 8.35, 8.73], "O65": [5.23, 3.51, 10.42], "O72": [8.8, 0.32, 6.26], "O73": [10.49, 8.87, 8.83], "O75": [2.66, 0.87, 11.16], "O76": [8.91, 8.31, 6.8], "Si90": [3.43, 7.71, 5.89], "Si91": [7.68, 8.25, 5.78], "Si98": [3.4, 9.79, 9.01], "Si100": [5.29, 9.88, 6.64], "As108": [1.7, 8.66, 7.05]}}, {"charge": "0", "unpaired_electrons": 1, "carriers": "on or beside the defect", "formation_energy_in_r2scan_ev": 7.74, "bonds_of_the_added_As": "Si at 2.21, Hf at 2.65, Hf at 2.83 Å", "atoms_with_most_spin": [{"atom": "As108", "spin": 0.6}, {"atom": "O49", "spin": 0.16, "from_the_added_atom_angstrom": 2.6, "bonds": "Si at 1.60, Hf at 2.06 Å"}], "unpaired_electrons_tried_in_either_method": [1], "starts": {"HSE06": 1, "r²SCAN": 12}, "largest_force_ev_per_angstrom": 0.024, "relaxed_positions_of_atoms_that_moved_over_0.15_angstrom": {"Hf5": [10.26, 5.69, 10.18], "Hf8": [9.19, 9.11, 10.42], "Hf14": [10.8, 7.35, 7.4], "O19": [6.89, 9.64, 6.24], "O20": [5.46, -0.04, 6.07], "O23": [5.91, 9.8, 2.73], "O24": [10.8, 6.76, 11.71], "O28": [10.92, 9.45, 6.16], "O32": [2.38, 10.85, 8.55], "O35": [9.78, 5.46, 8.0], "O36": [3.94, 11.05, 3.86], "O37": [10.89, 6.63, 5.59], "O40": [8.51, 10.46, 9.23], "O42": [8.71, 7.16, 10.0], "O44": [3.8, 10.12, 10.6], "O46": [4.54, 8.87, 5.64], "O58": [3.47, 9.15, 2.05], "O72": [8.79, 0.33, 6.27], "O73": [10.49, 8.89, 8.82], "O76": [8.88, 8.28, 6.84], "O78": [10.83, 11.42, 4.52], "Si90": [3.44, 7.68, 5.88], "Si91": [7.67, 8.24, 5.79], "Si100": [5.27, 9.86, 6.66], "As108": [1.67, 8.61, 6.84]}}, {"charge": "−1", "unpaired_electrons": 0, "lowest_of_the_charges_tried_at_fermi_levels": "above 4.10 eV", "formation_energy_in_r2scan_ev": 11.03, "correction_included_in_hse06_ev": 0.04, "bonds_of_the_added_As": "Si at 2.16, Hf at 2.57, Hf at 2.72 Å", "unpaired_electrons_tried_in_either_method": [0], "starts": {"HSE06": 1, "r²SCAN": 8}, "largest_force_ev_per_angstrom": 0.025, "relaxed_positions_of_atoms_that_moved_over_0.15_angstrom": {"Hf8": [9.21, 9.11, 10.42], "Hf13": [2.32, 6.46, 8.42], "Hf14": [10.91, 7.43, 7.33], "O19": [6.87, 9.64, 6.24], "O23": [5.91, 9.82, 2.72], "O24": [10.76, 6.81, 11.65], "O28": [10.89, 9.47, 6.15], "O32": [2.36, 10.81, 8.69], "O36": [3.95, 11.09, 3.86], "O37": [10.85, 6.62, 5.56], "O40": [8.51, 10.46, 9.25], "O42": [8.69, 7.18, 9.98], "O43": [3.53, 5.3, 9.53], "O44": [3.93, 10.17, 10.61], "O46": [4.55, 8.89, 5.59], "O49": [3.01, 8.09, 9.46], "O72": [8.79, 0.35, 6.29], "O73": [10.5, 8.91, 8.83], "O75": [2.67, 0.91, 11.22], "O76": [8.88, 8.31, 6.83], "O78": [10.86, 11.44, 4.55], "Si90": [3.41, 7.72, 5.84], "Si91": [7.68, 8.25, 5.79], "Si100": [5.25, 9.85, 6.67], "As108": [1.73, 8.61, 6.86]}}]}